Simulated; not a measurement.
{"formula": "HfPtCu", "space_group": "I4mm", "property": "plasma frequency and Fermi velocity", "method": {"name": "r²SCAN", "program": "The DFT code and BoltzTraP2 26.3.1", "known_error": "In our tests on 28 metals, its plasma frequencies missed the measured ones by 13% in the median and were mostly too high, most of all in the magnets Fe and FeSn, at 1.7 and 2.6 times the measured."}, "notes": ["BoltzTraP2 interpolated the bands from 387 irreducible k-points. The sums over the Fermi surface are at 300 K, without spin–orbit coupling. The plasma frequency is Drude's, unscreened. All electrons are taken to have one mean free path λ, which isn't calculated. Correlations that make electrons heavier are left out."], "values": {"plasma_frequency_eV": 4.51, "rms_fermi_velocity_1e5_m_per_s": 6.21, "resistivity_times_mean_free_path_1e-16_ohm_m2": 15.6, "lowest_plasma_frequency_eV": 4.09, "highest_plasma_frequency_eV": 4.7, "resistivity_times_mean_free_path_along_best_axis_1e-16_ohm_m2": 14.5, "resistivity_times_mean_free_path_along_worst_axis_1e-16_ohm_m2": 18.6}, "structure": {"cell": {"a": 3.411, "c": 8.302}, "sites": [["Hf", "2a", 0, 0, 0], ["Pt", "2a", 0, 0, 0.3389], ["Cu", "2a", 0, 0, 0.6709]], "relaxed_in": "r²SCAN", "starting_structure": "a calculated one from the Open Quantum Materials Database"}, "ground_state": {"method": "r²SCAN", "program": "dft", "energy_above_hull_meV_per_atom": 37, "magnetic_order": "none"}, "notes_on_the_results": {"notes": ["The plasma frequency is 4.70 eV in the ab plane and 4.09 along c, with a root mean square of 4.51. On their own k-mesh, these sums have 0.32 states per eV and atom at the Fermi level.", "The resistivity times λ is 14.5 × 10⁻¹⁶ Ω m² in the ab plane and 18.6 along c, with a harmonic mean of 15.6.", "The remaining notes are on the crystal's structure and ground state.", "The crystal lies 37 meV per atom above another structure of this formula, one built by analogy with a form of HfCoCu, in space group Cmcm."]}, "run_times": {"this_property": ["r²SCAN single point with band energies, 3 runs (3 atoms, 864 k-points): from 10 s (bands at 153 k-points) to 19 s (bands at 320 k-points) on 4 vCPUs (Intel Xeon), summing to 44 s.", "BoltzTraP2, band interpolation and Boltzmann transport, 2 runs (3 atoms, 1 band): 4 s (153 irreducible k-points) and 4 s (387 irreducible k-points) on 4 vCPUs (AMD EPYC).", "Together these used 3.5 vCPU-minutes."]}}